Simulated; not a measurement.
{"formula": "Sc7Ru2Te2", "space_group": "Imm2", "property": "Mössbauer parameters", "of": {"nucleus": "99Ru"}, "method": {"name": "r²SCAN", "program": "dft", "known_error": "In our tests its isomer shifts missed 11 measured ones by 0.06 mm/s on average, of a range of 1.9."}, "notes": ["The parameters are for atoms at rest. Velocities are for the γ ray of 89.4 keV. The coupling is eQVzz, for the excited level's tabulated quadrupole moment Q of +231 mb (Stone, IAEA, INDC(NDS)-0833, 2021).", "The hyperfine field rests on the calculated magnetic order, leaves out its orbital and dipolar parts, which can be as large, and isn't given as a value. In our tests on two oxides, with parallel spins, it was 0.9 and 2.9 times the measured one.", "The isomer shift is against Ru metal, from the density at the nucleus by a straight line that is fitted to the measured shifts of 11 sites. Four of those are complex ions, which we calculated in salts of our own choice. We haven't compared this nucleus's calculated couplings with measured ones.", "Spin–orbit coupling is left out, which can move the gradients at and beside Te. In our tests it moved some heavy elements' by next to nothing, and Bi's in Bi₂Se₃ by over half.", "The gradients are those of the magnetic state, whose order, uneven filling of the orbitals or slight distortion can give a site a gradient or an asymmetry that the structure's symmetry forbids.", "Where the asymmetry is near 1, the signs and Vzz's axis say little.", "The remaining notes are on the crystal's structure and ground state.", "r²SCAN can give a metal moments that are too large, or that the real one lacks, and can choose the wrong order."], "caution": "The crystal's structure or ground state is in some doubt; see the notes after the results.", "values": {"sites": {"Ru": {"isomer_shift_mm_per_s": 0.25, "quadrupole_coupling_mm_per_s": -0.8, "Vzz_1e21_V_per_m2": -10.3, "asymmetry": 0.89, "Vzz_axis": "at 81° to its shortest bond (to Sc)", "contact_hyperfine_field_T": null}}}, "structure": {"cell": {"a": 3.769, "b": 14.821, "c": 8.661}, "sites": [["Sc", "2a", 0, 0, 0], ["Sc", "4d", 0, 0.1358, 0.4121], ["Sc", "4d", 0, 0.3165, 0.6272], ["Sc", "4d", 0, 0.3469, 0.2557], ["Ru", "4d", 0, 0.2372, 0.9377], ["Te", "2a", 0, 0, 0.6635], ["Te", "2b", 0, 0.5, 0.7612]], "relaxed_in": "r²SCAN", "starting_structure": "a calculated one, made by putting other elements into a structure from the Materials Project or the Crystallography Open Database and relaxing it with the learned potential PET-OMat"}, "ground_state": {"method": "r²SCAN", "program": "dft", "energy_above_hull_meV_per_atom": 21, "magnetic_order": "antiferromagnetic", "kind_of_order_is_decided_in_this_method": false}, "notes_on_the_results": {"notes": ["At Ru the calculation gives a contact hyperfine field of size 1.8 to 2.1 T.", "By Löwdin's projections, Ru's d orbitals hold 7.63 electrons, and dxy + dx²−y² − (dxz + dyz)/2 − dz² is +0.01, with z along the axis of Vzz. These counts move charge from anions to cations, so they compare only between sites with like neighbours, and to about 0.03 electron. A positive imbalance makes Vzz more positive, but uneven p orbitals, which aren't counted, often outweigh it.", "The remaining notes are on the crystal's structure and ground state.", "The magnetic order is undecided, since the lowest states are too close to rank with confidence."]}, "run_times": {"this_property": ["r²SCAN single point with electric field gradients, 2 runs (22 atoms, spin-polarised): 3.2 min (225 k-points) and 6.4 min (441 k-points) on 16 vCPUs (AMD EPYC).", "r²SCAN single point (22 atoms, 270 k-points, spin-polarised): 2.7 min on 16 vCPUs (AMD EPYC).", "Together these used 3.3 vCPU-hours."]}}